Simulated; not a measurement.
{"formula": "SrLa5Au6", "space_group": "Cmmm", "property": "orbital make-up of the electronic states", "method": {"name": "r²SCAN, with Löwdin's projections of the states", "program": "our DFT code", "known_error": "In our tests on 61 crystals, our DFT code and VASP agreed within 0.05 eV on a centre and 1 point on a share nine times in ten, but another choice of orbitals often changes a share by 10 to 60% of itself, and typically moves a centre by 0.1 eV, or by 0.3 for an early metal's d and 0.7 for a metal's p."}, "notes": ["Our DFT code projects the states on free atoms' orbitals, made orthogonal by Löwdin's method, and our own script averages over energy, so counts and shares are approximate.", "A shell's centre is the mean energy of the middle 80% of its filled states, over all its element's atoms, and its marks are the means around their 10% and 90% points. Its count includes its share of the bonds, so a formally empty shell has one too.", "Energies are from the Fermi level, and states are counted down to −12 eV, or −17 for La 5d. A shell may have gaps between its marks, so its centre is a mean and needn't be a level. Weight in a distant band can pull a mark far out, and the centre too.", "Densities of states are of both spins, and are converged to about 5%, except beside narrow peaks and in dips. Those at the Fermi level are averaged over about 0.1 eV, so beside a steep edge they take in its tail.", "The rest of the states lies in shells that aren't named, such as most elements' outer s, or in no orbital, as between the atoms. Most metals' empty p shells aren't projected on, so their neighbours' counts and shares take in part of that weight.", "The empty d shell of Sr is projected on for the shares, and not for the counts.", "The d shells of Sr and La are wide enough to take in part of the neighbours' states, so their weight in the filled states and at the Fermi level can be too high.", "The f shell of La is empty in the free atom, so its count is mixed in from other states, and its weight in the filled states and at the Fermi level depends much on the projection.", "These states are calculated without spin–orbit coupling, which would split Au 5d."], "structure": {"cell": {"a": 5.336, "b": 16.064, "c": 7.547}, "sites": [["Sr", "2a", 0, 0, 0], ["La", "2d", 0, 0, 0.5], ["La", "4i", 0, 0.3376, 0], ["La", "4j", 0, 0.3341, 0.5], ["Au", "4l", 0, 0.5, 0.2641], ["Au", "8n", 0, 0.173, 0.251]], "relaxed_in": "r²SCAN", "starting_structure": "a calculated one from the Alexandria database"}, "values": {"filled_shells": {"La 5d": {"electrons_per_atom": 2.3, "centre_eV": -2.38, "lower_mark_eV": -5.3, "upper_mark_eV": -0.2}, "La 4f": {"electrons_per_atom": 0.2, "centre_eV": -2.12, "lower_mark_eV": -5.0, "upper_mark_eV": -0.1}, "Au 5d": {"electrons_per_atom": 9.6, "centre_eV": -4.81, "lower_mark_eV": -5.3, "upper_mark_eV": -4.1}}, "states_at_the_fermi_level_per_eV_per_atom": 0.75, "mean_states_per_eV_per_atom_in_ranges_from_the_fermi_level": {"−1.5 to 0 eV": 0.57, "−0.3 to 0 eV": 0.8, "0 to 0.3 eV": 0.7, "0 to 1.5 eV": 1.19}, "shares_at_the_fermi_level_percent": {"La 5d": 53, "La 4f": 8, "Au 5d": 6, "Sr 4d": 6, "the rest": 27}, "states_at_the_fermi_level_per_eV_per_atom_of_its_element": {"Sr 4d": 0.54, "La 5d": 0.95, "La 4f": 0.14, "Au 5d": 0.097}}, "ground_state": {"method": "r²SCAN", "program": "our DFT code", "energy_above_hull_meV_per_atom": 54, "magnetic_order": "none"}, "notes_on_the_results": {"notes": ["Within 1.5 eV of the Fermi level the density of states, per eV and atom and averaged over about 0.1 eV, is highest (2.59) at the upper end of that range. Within 1.5 eV of the Fermi level it is lowest (0.20) at the lower end of that range."]}, "run_times": {"this_property": ["Our DFT code, r²SCAN single point with density of states, 2 runs (12 atoms, 245 k-points, 1,521-point k-mesh for the density of states): 78 to 86 s each on 16 vCPUs (Intel Xeon).", "Of these, the runs added for the analysis of the shells (methods run: r²SCAN) used 21 vCPU-minutes.", "Of these, the runs added for the analysis of the Fermi level (methods run: r²SCAN) used 23 vCPU-minutes.", "A calculation may also rest on runs that weren't added for it."]}}